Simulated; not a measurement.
{"formula": "CaAl2GeO6", "space_group": "C2/c", "property": "phonon spectrum", "method": {"name": "harmonic phonons by finite displacements in r²SCAN", "program": "Our DFT code for the forces and phonopy 4.13 for the interpolation, with our own scripts for the force constants and sums", "known_error": "In our tests of r²SCAN, 11 of 136 crystals with a measured structure had an imaginary mode, and in 7 crystals whose lowest mode was at 20i to 73i cm⁻¹, VASP's lay within 9 cm⁻¹ of it."}, "notes": ["The force constants are from frozen waves at 6 distinct wavevectors, on a superlattice that is at least 11 Å across.", "The LO–TO splitting is from Born charges and ε∞ found by perturbation theory in our DFT code with r²SCAN.", "The optical frequencies at Γ are without the shift of the longitudinal modes.", "The zone's boundary is listed only where a wave doubles the cell.", "A negative frequency is an imaginary one.", "Wavevectors q are in the reciprocal axes of the conventional cell. After ≡ comes the shortest equivalent one.", "The remaining notes are on the crystal's structure and ground state.", "The gap in r²SCAN is typically 20 to 30% too narrow, by our tests."], "caution": "Some of these results are doubtful; see the notes after them.", "values": {"has_imaginary_modes": true, "most_imaginary_frequency_cm-1": -24, "most_imaginary_at": "Γ", "highest_frequency_cm-1": 927, "optical_frequencies_at_gamma_cm-1": [-24, 58, 128, 142, 155, 178, 186, 206, 219, 223, 232, 246, 270, 284, 286, 292, 300, 300, 304, 323, 336, 351, 352, 354, 356, 358, 389, 395, 419, 439, 443, 460, 465, 478, 485, 491, 497, 511, 520, 558, 568, 571, 593, 624, 640, 710, 746, 750, 753, 771, 809, 817, 839, 845, 855, 862, 877], "highest_longitudinal_frequency_at_gamma_cm-1": 927, "frequencies_at_zone_boundary_cm-1": {"q = (1, 0, 0) ≡ (0, 1, 0)": [21, 26, 92, 118, 131, 140, 141, 143, 149, 172, 180, 192, 211, 230, 238, 243, 279, 282, 286, 301, 301, 315, 323, 336, 350, 364, 379, 388, 389, 396, 400, 406, 429, 445, 446, 465, 472, 493, 496, 511, 524, 526, 557, 569, 574, 613, 628, 633, 705, 752, 771, 776, 795, 816, 836, 841, 843, 855, 866, 898], "q = (1/2, 1/2, 1/2)": [36, 38, 112, 127, 131, 143, 148, 178, 181, 184, 195, 203, 206, 219, 232, 235, 256, 265, 280, 286, 316, 319, 329, 333, 341, 367, 371, 378, 386, 400, 416, 417, 431, 439, 447, 451, 475, 487, 489, 502, 520, 527, 555, 559, 573, 602, 634, 639, 729, 732, 757, 765, 799, 815, 826, 837, 865, 865, 877, 908], "q = (1/2, 1/2, 0)": [39, 71, 93, 103, 111, 128, 135, 156, 172, 174, 203, 210, 213, 238, 240, 254, 273, 275, 278, 289, 296, 303, 325, 341, 346, 354, 361, 380, 380, 395, 413, 417, 430, 450, 463, 474, 474, 480, 499, 500, 530, 531, 548, 571, 596, 612, 635, 639, 715, 744, 752, 782, 794, 817, 825, 844, 850, 850, 879, 889], "q = (0, 0, 1/2)": [62, 62, 120, 120, 128, 128, 170, 170, 178, 178, 188, 188, 218, 218, 253, 253, 266, 266, 270, 270, 328, 328, 332, 332, 347, 347, 368, 368, 380, 380, 405, 405, 430, 430, 453, 453, 487, 487, 510, 510, 521, 521, 564, 564, 601, 601, 614, 614, 726, 726, 768, 768, 805, 805, 825, 825, 871, 871, 895, 895], "q = (1, 0, 1/2)": [81, 81, 117, 117, 140, 140, 155, 155, 159, 159, 195, 195, 208, 208, 241, 241, 267, 267, 295, 295, 319, 319, 339, 339, 354, 354, 376, 376, 386, 386, 408, 408, 440, 440, 458, 458, 472, 472, 505, 505, 510, 510, 545, 545, 579, 579, 660, 660, 728, 728, 758, 758, 810, 810, 830, 830, 864, 864, 889, 889]}, "dispersion_cm-1": {"(ζ, 0, 0)": {"ζ = 0": [-24, 0, 0, 0, 103, 128, 142, 155, 178, 186, 206, 219, 224, 232, 253, 270, 284, 285, 292, 300, 304, 323, 327, 336, 352, 354, 356, 358, 370, 392, 395, 419, 439, 443, 460, 465, 478, 485, 491, 511, 520, 558, 560, 571, 593, 624, 640, 640, 710, 750, 752, 771, 809, 817, 828, 839, 845, 860, 862, 877], "ζ = 1/12*": [-25, 17, 21, 27, 103, 127, 142, 154, 177, 188, 206, 216, 226, 233, 253, 270, 283, 285, 292, 300, 303, 318, 329, 336, 351, 353, 354, 361, 371, 389, 400, 418, 436, 447, 460, 465, 479, 485, 491, 511, 520, 555, 561, 571, 594, 624, 640, 640, 710, 749, 752, 771, 809, 817, 828, 839, 845, 860, 862, 878], "ζ = 1/2*": [38, 82, 93, 98, 120, 125, 139, 141, 154, 195, 199, 210, 211, 238, 250, 264, 268, 269, 282, 290, 293, 296, 326, 335, 349, 350, 375, 377, 381, 394, 403, 413, 442, 455, 464, 467, 478, 481, 494, 511, 525, 527, 559, 562, 596, 623, 634, 637, 715, 747, 752, 777, 804, 817, 830, 840, 849, 851, 864, 889], "ζ = 1": [21, 26, 92, 118, 131, 140, 141, 143, 149, 172, 180, 192, 211, 230, 238, 243, 279, 282, 286, 301, 301, 315, 323, 336, 350, 364, 379, 388, 389, 396, 400, 406, 429, 445, 446, 465, 472, 493, 496, 511, 524, 526, 557, 569, 574, 613, 628, 633, 705, 752, 771, 776, 795, 816, 836, 841, 843, 855, 866, 898]}, "(0, ζ, 0)": {"ζ = 0": [-24, 0, 0, 0, 58, 128, 142, 155, 178, 188, 206, 219, 223, 242, 246, 270, 284, 292, 293, 300, 300, 304, 323, 336, 351, 352, 354, 358, 387, 389, 395, 419, 439, 443, 460, 465, 485, 485, 497, 503, 511, 550, 558, 568, 571, 593, 633, 640, 710, 746, 753, 771, 809, 816, 817, 839, 847, 855, 877, 915], "ζ = 1/3*": [-40, 45, 52, 57, 67, 126, 142, 157, 174, 179, 191, 220, 226, 240, 243, 263, 273, 284, 294, 301, 302, 312, 325, 340, 343, 353, 362, 368, 387, 392, 395, 428, 433, 438, 455, 459, 486, 488, 497, 502, 517, 551, 552, 561, 579, 596, 635, 637, 708, 750, 755, 771, 807, 816, 820, 840, 847, 855, 875, 911], "ζ = 1/2*": [-36, 46, 65, 75, 98, 123, 142, 158, 163, 178, 182, 219, 220, 239, 240, 253, 275, 285, 293, 297, 300, 314, 329, 337, 343, 355, 371, 375, 388, 393, 395, 425, 430, 443, 451, 456, 482, 488, 496, 508, 519, 540, 554, 564, 579, 600, 634, 635, 707, 751, 760, 771, 805, 816, 823, 841, 846, 855, 873, 907], "ζ = 1": [21, 26, 92, 118, 131, 140, 141, 143, 149, 172, 180, 192, 211, 230, 238, 243, 279, 282, 286, 301, 301, 315, 323, 336, 350, 364, 379, 388, 389, 396, 400, 406, 429, 445, 446, 465, 472, 493, 496, 511, 524, 526, 557, 569, 574, 613, 628, 633, 705, 752, 771, 776, 795, 816, 836, 841, 843, 855, 866, 898]}, "(0, 0, ζ)": {"ζ = 0": [-24, 0, 0, 0, 70, 128, 142, 155, 178, 186, 206, 219, 224, 232, 247, 270, 284, 285, 292, 300, 303, 314, 323, 336, 352, 354, 356, 358, 361, 389, 395, 419, 439, 443, 460, 465, 478, 491, 493, 511, 520, 556, 558, 571, 571, 593, 624, 640, 710, 749, 750, 771, 805, 809, 817, 839, 845, 862, 877, 923], "ζ = 1/4*": [35, 64, 70, 75, 115, 136, 141, 154, 178, 194, 196, 203, 218, 230, 249, 251, 273, 283, 287, 288, 309, 314, 330, 339, 346, 347, 360, 364, 374, 389, 404, 409, 433, 443, 458, 462, 488, 490, 495, 506, 516, 543, 551, 569, 587, 597, 620, 632, 714, 740, 756, 774, 801, 815, 822, 822, 864, 869, 878, 915], "ζ = 1/2": [62, 62, 120, 120, 128, 128, 170, 170, 178, 178, 188, 188, 218, 218, 253, 253, 266, 266, 270, 270, 328, 328, 332, 332, 347, 347, 368, 368, 380, 380, 405, 405, 430, 430, 453, 453, 487, 487, 510, 510, 521, 521, 564, 564, 601, 601, 614, 614, 726, 726, 768, 768, 805, 805, 825, 825, 871, 871, 895, 895]}}, "density_of_states": {"bin_width_cm-1": 50, "percent_of_modes": [2, 3, 7, 7, 7, 8, 7, 9, 6, 9, 6, 4, 4, 1, 3, 4, 7, 6, 1], "percent_imaginary": 0.3}, "mean_frequency_cm-1": null, "zero_point_energy_meV_per_atom": null, "vibrational_entropy_J_per_K_mol_atoms": null, "isochoric_heat_capacity_J_per_K_mol_atoms": null}, "structure": {"cell": {"a": 8.641, "b": 10.691, "c": 5.872, "beta": 115.61}, "sites": [["Ca", "4e", 0, 0.1047, 0.25], ["Al", "8f", 0.1291, 0.4246, 0.1658], ["Ge", "4e", 0, 0.8055, 0.25], ["O", "8f", 0.0959, 0.2655, 0.0454], ["O", "8f", 0.1204, 0.4479, 0.4639], ["O", "8f", 0.1333, 0.0856, 0.6925]], "relaxed_in": "r²SCAN", "starting_structure": "a calculated one from the Alexandria database"}, "ground_state": {"method": "r²SCAN", "program": "our DFT code", "energy_above_hull_meV_per_atom": 84, "magnetic_order": "none"}, "notes_on_the_results": {"notes": ["There are imaginary modes at 1 of the 6 wavevectors that were calculated. The lowest calculated mode is 24i cm⁻¹ at Γ. It has 72% of its kinetic energy on Ca and 21% on O. Ca moves furthest. So the crystal would probably distort at 0 K, unless zero-point motion prevents it. Heat can make such a structure stable, which harmonic phonons can't show. The interpolation between the waves goes down to 40i cm⁻¹, which may be its own error.", "The sums over the modes don't count as values, since they need every mode to be real. With every imaginary mode, which is 0.3% of all, taken as a real one of the same size, the sums over the zone give a mean frequency of 435 cm⁻¹, a zero-point energy of 81.0 meV per atom, and at 298 K an entropy of 16.1 and a heat capacity of 17.2 J/(K·mol of atoms). The lowest gap in the spectrum runs from 665 to 705 cm⁻¹.", "The dispersion's lines are in the reciprocal axes of the conventional cell, and run from Γ up to the wave that doubles the primitive cell. A point with * is interpolated, which is least sure for the lowest branches, and can make a real mode imaginary. At ζ = 0 the longitudinal modes have their shift for that direction. A mode with * that lies below the lowest calculated one may be the interpolation's own error. Here the interpolation may well make the lowest modes too soft."]}, "run_times": {"this_property": ["Our DFT code, r²SCAN single point (20 atoms, 4×4×4 k-mesh): 14 s on 4 vCPUs (AMD EPYC).", "Our DFT code, r²SCAN single point, 141 runs: from 8 s (20 atoms, 4×4×4 k-mesh) to 22 s (40 atoms, 32 k-points) on 16 vCPUs, summing to 35 min.", "Our DFT code, r²SCAN DFPT permittivity and Born charges with their ground state (20 atoms, 36 k-points, further k-points of its own for the field's response): 16 s on 16 vCPUs (AMD EPYC).", "phonopy, phonon spectrum and thermal properties from given force constants (20 atoms): 7 s on 4 vCPUs (AMD EPYC).", "phonopy, phonon density of states from given force constants (20 atoms): 3 s on 4 vCPUs (AMD EPYC).", "phonopy, phonon dispersion from given force constants (20 atoms): 1 s on 4 vCPUs (AMD EPYC).", "Together these used 9.4 vCPU-hours."]}}